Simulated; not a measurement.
{"formula": "Ba2Mg3In5", "space_group": "P-4m2", "property": "orbital make-up of the electronic states", "method": {"name": "r²SCAN, with Löwdin's projections of the states", "program": "our DFT code", "known_error": "In our tests on 61 crystals, our DFT code and VASP agreed within 0.05 eV on a centre and 1 point on a share nine times in ten, but another choice of orbitals often changes a share by 10 to 60% of itself, and typically moves a centre by 0.1 eV, or by 0.3 for an early metal's d and 0.7 for a metal's p."}, "notes": ["Our DFT code projects the states on free atoms' orbitals, made orthogonal by Löwdin's method, and our own script averages over energy, so counts and shares are approximate.", "A shell's centre is the mean energy of the middle 80% of its filled states, over all its element's atoms, and its marks are the means around their 10% and 90% points. Its count includes its share of the bonds, so a formally empty shell has one too.", "Energies are from the Fermi level, and states are counted down to −17 eV. A shell may have gaps between its marks, so its centre is a mean and needn't be a level. Weight in a distant band can pull a mark far out, and the centre too.", "Densities of states are of both spins, and are converged to about 5%, except beside narrow peaks and in dips. Those at the Fermi level are averaged over about 0.1 eV, so beside a steep edge they take in its tail.", "The rest of the states lies in shells that aren't named, such as most elements' outer s, or in no orbital, as between the atoms. Most metals' empty p shells aren't projected on, so their neighbours' counts and shares take in part of that weight.", "The empty d shell of Ba is projected on for the shares, and not for the counts.", "The d shell of Ba is wide enough to take in part of the neighbours' states, so its weight at the Fermi level can be too high.", "These states are calculated without spin–orbit coupling, which would split Ba 5p and In 5p."], "caution": "The crystal's structure or ground state is in some doubt; see the notes after the results.", "structure": {"cell": {"a": 4.889, "c": 12.615}, "sites": [["Ba", "2g", 0, 0.5, 0.2613], ["Mg", "1a", 0, 0, 0], ["Mg", "2g", 0, 0.5, 0.8656], ["In", "1b", 0.5, 0.5, 0], ["In", "1c", 0.5, 0.5, 0.5], ["In", "1d", 0, 0, 0.5], ["In", "2g", 0, 0.5, 0.638]], "relaxed_in": "r²SCAN", "starting_structure": "a calculated one from the Alexandria database"}, "values": {"filled_shells": {"Ba 5p": {"electrons_per_atom": 6.0, "centre_eV": -13.98, "lower_mark_eV": -14.1, "upper_mark_eV": -13.9}, "In 5s": {"electrons_per_atom": 1.3, "centre_eV": -5.3, "lower_mark_eV": -7.9, "upper_mark_eV": -2.0}, "In 5p": {"electrons_per_atom": 2.6, "centre_eV": -2.21, "lower_mark_eV": -6.4, "upper_mark_eV": -0.4}}, "states_at_the_fermi_level_per_eV_per_atom": 0.45, "mean_states_per_eV_per_atom_in_ranges_from_the_fermi_level": {"−1.5 to 0 eV": 0.54, "−0.3 to 0 eV": 0.52, "0 to 0.3 eV": 0.35, "0 to 1.5 eV": 0.36}, "shares_at_the_fermi_level_percent": {"In 5p": 46, "Ba 5d": 28, "In 5s": 6, "the rest": 20}, "states_at_the_fermi_level_per_eV_per_atom_of_its_element": {"Ba 5d": 0.63, "In 5s": 0.056, "In 5p": 0.41}}, "ground_state": {"method": "r²SCAN", "program": "our DFT code", "energy_above_hull_meV_per_atom": 94, "magnetic_order": "none"}, "notes_on_the_results": {"notes": ["Within 1.5 eV of the Fermi level the density of states, per eV and atom and averaged over about 0.1 eV, is highest (0.68) at the upper end of that range. Within 1.5 eV of the Fermi level it is lowest (0.19) at +0.90 eV.", "The remaining notes are on the crystal's structure and ground state.", "The crystal lies 94 meV per atom above another structure of this formula, one built by analogy with a form of Sr₂Mg₃In₅, in space group P-4m2 too but with its atoms arranged differently."]}, "run_times": {"this_property": ["Our DFT code, r²SCAN single point with density of states, 2 runs (10 atoms, 147 k-points, 1,176-point k-mesh for the density of states): 54 to 56 s each on 16 vCPUs (Intel Xeon).", "Of these, the runs added for the analysis of the shells (methods run: r²SCAN) used 15 vCPU-minutes.", "Of these, the runs added for the analysis of the Fermi level (methods run: r²SCAN) used 14 vCPU-minutes.", "A calculation may also rest on runs that weren't added for it."]}}